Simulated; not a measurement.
{"compound": "Co(C13H19N2)2", "formula": "C26H38CoN4", "g_per_mol": 465.6, "ligands_with_charges_guessed_from_their_bond_lengths": {"C13H19N2": "CC(C)N=c1cccccc1[N-]C(C)C, bound by 2 N"}, "crystal": "The start is a measured structure (at 188 K, Katherine J. Franz et al., 2000, doi:10.1021/ic000344q; COD 4321332). As it's used here, it's in P-1 and is made of molecules, with 2 C26H38CoN4 in a primitive cell.", "method": "Plane-wave PAW DFT in VASP 6.6.1, at 520 eV, without spin–orbit coupling. rev-vdW-DF2 relaxed the crystal, with its cell and in its starting symmetry unless a mode at Γ proved clearly unstable, and the free molecule. r²SCAN-D4, r²SCAN+rVV10 and, in all but the dearest crystals, PBE0-D4 are single points on those structures. The compound is taken to stay this crystal and to evaporate whole: melting, other crystal forms, the loss of a ligand and decomposition weren't calculated, so a value doesn't show that it can be sublimed. Each molecule is in a cube that keeps it over 9 Å from its images, with a dipole correction. The crystal's k-mesh is 2×2×2 for its energies, in a primitive cell of 9.3×10.7×12.8 Å, and repeats over at least 10.5 Å for its relaxation. PBE0's exact exchange is cut off at 7 Å in both phases. No larger or smaller molecule was tried in the vapour. Its vibrations weren't calculated, so it has no vapour pressure, and the crystal's stability is untested.", "known_errors": ["In a check against measurements, rev-vdW-DF2 met our marks for enthalpies and temperatures, but missed our mark for changes between like compounds. They're mostly halides, carbonyls, cyclopentadienyls and β-diketonates, with no amide or alkoxide. Some vibrations, single points and gases' shapes were redone after its first scores.", "On 69 measured crystals the enthalpy's mean error was 13% in rev-vdW-DF2, 13% in r²SCAN-D4, 19% in r²SCAN+rVV10 and 11% in PBE0-D4, with biases of +8%, +3%, +17% and +3%. Part of that is the measurements', as two of one compound differ by 13% on average, in the 39 that have several. In rev-vdW-DF2 the change between 92 like pairs was off by 14 kJ/mol (81% of its mean size), with the right sign in 40 of the 53 changes of 10 kJ/mol or more.", "On 29, the kelvins at which a measured pressure is reached were off by 8%, 12%, 8% and 12%, in that order of methods, and the pressures by a mean 1.0, 1.6, 1.0 and 1.7 powers of ten. For the 16 metal-organics, hypothetical packings included, log10 of the calculated pressure over the measured one averaged +1.2, +1.9, +0.1 and +2.4, and 9 M(acac)3's entropies of sublimation were 12 to 20% too high, which r²SCAN+rVV10's high enthalpies offset.", "Hypothetical packings were off by 24% in 25 enthalpies and 15% in 6 temperatures, in rev-vdW-DF2. The worst temperature, ZrBr4's, was off by -44%.", "A second DFT program, our DFT code, repeated 44 early crystals' static energies on the same structures. It differed by a mean 1.5% in r²SCAN+rVV10, but was always lower in rev-vdW-DF2: by 4 to 7% for compounds with carbon, and by up to 18% for halides.", "In small crystals, 680 eV (six tested) or finer grids (five) moved the static energies by 0.6% at most. Another 3 Å on the least vacuum and the mesh's least repeat (eleven) moved them by up to 0.3%, or 2% in SbI3. A larger cell for the vibrations moved six crystals' entropies by up to 1.6%, and their lowest optical modes by up to 7%, but in 39 whose first cell had forces of over 0.04 eV/Å it moved the entropy by up to 6%, and in 17 of those a low mode by 10 to 58%. ", "For a random 30 early molecules of over 35 atoms, a longer search of the gas's shapes, from another seed, gained at most 0.6 kJ/mol (0.3% of the static energy). "], "spin": {"net_unpaired_electrons": "3", "about": "The lowest that was found in r²SCAN, for the molecule in its starting shape. It's held in both phases, with the crystal's molecules parallel.", "others_in_kJ_per_mol_above_it": {"1": 71, "5": 227}}, "sublimation": [{"change": "Co(C13H19N2)2, crystal → Co(C13H19N2)2, gas", "static_energy_kJ_per_mol": {"rev-vdW-DF2": 161.3, "r²SCAN-D4": 147.4, "r²SCAN+rVV10": 168.5, "PBE0-D4": 139.4, "range": "29.1 kJ/mol, 19% of their mean size"}, "enthalpy_at_298_K_kJ_per_mol_guessed_as_2RT_less": {"rev-vdW-DF2": 156.3, "r²SCAN-D4": 142.5, "r²SCAN+rVV10": 163.5, "PBE0-D4": 134.4, "range": "29.1 kJ/mol, 20% of their mean size"}}], "parts_of_the_first_static_energy_kJ_per_mol": {"parting_the_rigid_molecules_in_rev-vdW-DF2": 169.9, "their_relaxing_in_the_gas_in_rev-vdW-DF2": -8.6, "the_D4_term_of_r²SCAN-D4": 103.7, "the_D4_term_of_PBE0-D4": 163.9}, "in_rev-vdW-DF2": {"mean_bonds_Å": {"measured": {"Co–N": 1.979}, "relaxed_crystal": {"Co–N": 1.944}, "gas": {"Co–N": 1.94}}, "crystal": {"density_g_per_cm3": 1.288, "short_contacts_between_molecules_Å": {"C···H": 2.68, "H···H": 2.13, "C···C": 3.46}, "space_group": "P-1", "hall_symbol": "-P 1", "cell_Å_and_degrees": [9.289, 10.681, 12.788, 76.649, 76.688, 85.211], "fractional_sites": "Co 0.7852 0.1432 0.7519; N 0.9372 0.2532 0.6512; N 0.7897 0.2594 0.8481; N 0.6117 0.1068 0.7054; N 0.8099 0.9564 0.7863; C 0.1372 0.5697 0.7559; C 0.5279 0.7010 0.6758; C 0.1633 0.5252 0.6586; C 0.0264 0.5278 0.8487; C 0.4549 0.8204 0.6516; C 0.6546 0.6777 0.7194; C 0.0939 0.4303 0.6317; C 0.9208 0.4349 0.8691; C 0.4869 0.9406 0.6638; C 0.7344 0.7616 0.7515; C 0.9790 0.3449 0.6928; C 0.8943 0.3480 0.8071; C 0.6010 0.9828 0.7039; C 0.7175 0.8958 0.7491; C 0.1599 0.1569 0.5485; C 0.9143 0.1597 0.4970; C 0.6199 0.1226 0.9994; C 0.5747 0.3612 0.9579; C 0.3625 0.1976 0.7639; C 0.5634 0.3398 0.6402; C 0.8551 0.8058 0.9558; C 0.0361 0.9754 0.8496; C 0.0130 0.2321 0.5418; C 0.6934 0.2525 0.9581; C 0.5012 0.2047 0.6708; C 0.9242 0.8836 0.8407; H 0.2086 0.6446 0.7592; H 0.4824 0.6184 0.6587; H 0.2533 0.5709 0.5927; H 0.0192 0.5759 0.9167; H 0.3572 0.8211 0.6168; H 0.6993 0.5783 0.7308; H 0.1401 0.4166 0.5483; H 0.8464 0.4258 0.9500; H 0.4092 0.0167 0.6366; H 0.8293 0.7143 0.7830; H 0.2309 0.2060 0.5832; H 0.2205 0.1461 0.4663; H 0.1383 0.0600 0.6009; H 0.8085 0.2121 0.4910; H 0.9714 0.1475 0.4141; H 0.8901 0.0637 0.5504; H 0.5520 0.1081 0.9432; H 0.5476 0.1180 0.0816; H 0.7024 0.0429 0.0053; H 0.4987 0.3510 0.9058; H 0.6225 0.4569 0.9265; H 0.5094 0.3562 0.0423; H 0.3148 0.1016 0.7875; H 0.2773 0.2697 0.7402; H 0.3924 0.2175 0.8369; H 0.6675 0.3461 0.5777; H 0.4817 0.4098 0.6076; H 0.5860 0.3670 0.7129; H 0.9413 0.7505 0.9954; H 0.7729 0.7382 0.9540; H 0.7996 0.8716 0.0083; H 0.1243 0.9200 0.8868; H 0.9825 0.0426 0.9017; H 0.0874 0.0327 0.7685; H 0.0355 0.3259 0.4830; H 0.7618 0.2606 0.0168; H 0.4718 0.1876 0.5961; H 0.9853 0.8167 0.7898"}, "gas": {"Co(C13H19N2)2": {"search": "The learned potential OrbMol-v2 relaxed 40 shaken starts, with any groups turned, and no other isomer tried. DFT relaxed the shape that it has in the crystal's start, and the potential's lowest. The second ended lower, by 3.7 kJ/mol.", "ligand_atoms_at_bonding_distance": "Co has 4 N", "dipole_D_in_r²SCAN": 0.06, "structure_Å": "Co 0.000 0.000 0.000; N 1.331 -1.408 -0.096; N 0.574 0.126 1.848; N -0.057 1.515 -1.210; N -1.847 -0.233 -0.543; C 3.845 -2.587 3.538; C -3.845 2.587 -3.538; C 3.627 -3.177 2.294; C 3.223 -1.432 4.009; C -2.647 3.259 -3.298; C -4.202 1.350 -3.005; C 2.827 -2.758 1.235; C 2.234 -0.648 3.423; C -1.535 2.867 -2.560; C -3.526 0.539 -2.098; C 1.947 -1.655 1.071; C 1.572 -0.713 2.168; C -1.257 1.713 -1.779; C -2.263 0.655 -1.460; C 0.580 -1.962 -2.374; C 3.032 -1.787 -1.850; C -0.830 0.305 3.877; C -0.827 2.128 2.147; C 2.189 2.195 -0.465; C 1.611 2.176 -2.911; C -3.814 -0.694 0.884; C -1.942 -2.361 0.692; C 1.651 -2.179 -1.304; C 0.016 1.057 2.839; C 1.075 2.408 -1.491; C -2.743 -1.286 -0.044; H 4.565 -3.072 4.201; H -4.565 3.072 -4.201; H 4.185 -4.099 2.102; H 3.536 -1.097 5.003; H -2.547 4.237 -3.782; H -5.174 0.959 -3.324; H 2.890 -3.412 0.365; H 1.912 0.181 4.055; H -0.723 3.594 -2.586; H -4.079 -0.362 -1.833; H -0.413 -2.278 -2.024; H 0.831 -2.544 -3.275; H 0.517 -0.899 -2.654; H 3.821 -1.905 -1.093; H 3.292 -2.405 -2.723; H 3.020 -0.732 -2.166; H -1.699 -0.157 3.382; H -1.201 0.998 4.648; H -0.258 -0.493 4.372; H -1.665 1.672 1.597; H -0.233 2.712 1.430; H -1.241 2.820 2.898; H 1.842 2.398 0.558; H 3.032 2.868 -0.685; H 2.556 1.156 -0.497; H 0.825 2.294 -3.671; H 2.424 2.884 -3.137; H 2.013 1.155 -2.994; H -4.388 0.103 0.392; H -3.334 -0.266 1.778; H -4.515 -1.477 1.213; H -2.622 -3.144 1.063; H -1.407 -1.929 1.554; H -1.197 -2.832 0.036; H 1.656 -3.262 -1.062; H 0.843 1.580 3.362; H 0.745 3.463 -1.400; H -3.245 -1.781 -0.900"}}}, "run_times": ["r²SCAN single point on a molecule, to choose its spin, in VASP, 3 runs (69 atoms): 229 to 1,148 s each on 32 vCPUs (AMD EPYC).", "rev-vdW-DF2 relaxation of a crystal and its cell in VASP (138 atoms): 1,087 s on 16 vCPUs (AMD EPYC).", "single points on a crystal, up to r²SCAN+rVV10, in VASP (138 atoms): 2,741 s on 16 vCPUs (Intel Xeon).", "single points on a crystal, up to PBE0, in VASP (138 atoms): 18,505 s on 32 vCPUs (AMD EPYC).", "rev-vdW-DF2 single point on a molecule in its crystal's shape, in VASP (69 atoms): 624 s on 32 vCPUs (AMD EPYC).", "a search of a molecule's shapes, with the learned potential OrbMol-v2 (69 atoms): 189 s on 8 vCPUs (Intel Xeon).", "rev-vdW-DF2 relaxation of a molecule in VASP, 2 runs (69 atoms): 523 to 1,356 s each on 32 vCPUs (AMD EPYC).", "single points on a molecule, up to r²SCAN+rVV10, in VASP (69 atoms): 1,009 s on 32 vCPUs (Intel Xeon).", "single points on a molecule, up to PBE0, in VASP (69 atoms): 945 s on 32 vCPUs (AMD EPYC)."]}